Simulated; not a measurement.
{"formula": "La2AgSb", "space_group": "P4/mmm", "property": "Mössbauer parameters", "of": {"nucleus": "121Sb"}, "method": {"name": "r²SCAN+rVV10", "program": "dft", "known_error": "In our tests its isomer shifts missed 16 measured ones by 0.5 mm/s on average, and its quadrupole couplings missed 83 measured ones of various elements, three of them Sb's, by 10% in the median."}, "notes": ["The parameters are for atoms at rest. Velocities are for the γ ray of 37.13 keV. The coupling is eQVzz, for the ground level's tabulated quadrupole moment Q of −543 mb (Stone, IAEA, INDC(NDS)-0833, 2021).", "The hyperfine field rests on the calculated magnetic order, leaves out its orbital and dipolar parts, and isn't given as a value. At Sb in Pd₂MnSb it was 15% too large (Phys. Rev. C 13, OSTI 7362589).", "The isomer shift is against InSb, from the density at the nucleus by a straight line that is fitted to the measured shifts of 16 sites. In our tests that line put InSb itself at +0.47 mm/s, and not at zero. How well it ranks similar crystals hasn't been tested.", "Spin–orbit coupling is left out, which can move the gradients at and beside Sb. In our tests it moved some heavy elements' by next to nothing, and Bi's in Bi₂Se₃ by over half.", "The gradients are those of the magnetic state, whose order, uneven filling of the orbitals or slight distortion can give a site a gradient or an asymmetry that the structure's symmetry forbids."], "caution": "The crystal's structure or ground state is in some doubt; see the notes after the results.", "structure": {"cell": {"a": 5.294, "c": 4.111}, "sites": [["La", "2e", 0, 0.5, 0.5], ["Ag", "1a", 0, 0, 0], ["Sb", "1c", 0.5, 0.5, 0]], "relaxed_in": "r²SCAN+rVV10", "starting_structure": "a calculated one from the Alexandria database"}, "values": {"sites": {"Sb": {"isomer_shift_mm_per_s": 0.99, "quadrupole_coupling_mm_per_s": 3.45, "Vzz_1e21_V_per_m2": -7.87, "asymmetry": 0, "Vzz_axis": "along c", "contact_hyperfine_field_T": null}}}, "ground_state": {"method": "r²SCAN+rVV10", "program": "dft", "energy_above_hull_meV_per_atom": 111, "magnetic_order": "ferromagnetic", "kind_of_order_is_decided_in_this_method": false}, "notes_on_the_results": {"notes": ["At Sb the calculation gives a contact hyperfine field of −1.8 T, counted as positive along the crystal's net spin moment.", "By Löwdin's projections, Sb's valence shell holds 1.53 s and 3.79 p electrons, of which the p orbital along the axis of Vzz holds 1.27 electrons, and the two across it 1.26 each on average. These counts move charge from anions to cations, so they compare only between sites with like neighbours, and to about 0.03 electron. In our tests an imbalance of under 0.2 electron followed the gradient poorly. In a few test crystals an s electron was worth about −19 mm/s of shift, and a p electron +1.", "The remaining notes are on the crystal's structure and ground state.", "The magnetic order is undecided, since the lowest states are too close to rank with confidence. DFT often gives a metal weak moments that the real one lacks, so this one's may not be real."]}, "run_times": {"this_property": ["r²SCAN+rVV10 single point with electric field gradients, 2 runs (4 atoms, spin-polarised): 30 s (3,380 k-points) and 70 s (8,550 k-points) on 16 vCPUs (Intel Xeon).", "r²SCAN+rVV10 single point (4 atoms, 1,936 k-points, spin-polarised): 44 s on 16 vCPUs (Intel Xeon).", "Together these used 38 vCPU-minutes."]}}